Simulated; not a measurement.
{"formula": "TlAgI2", "space_group": "I4/mcm", "property": "phonon spectrum", "method": {"name": "harmonic phonons by finite displacements in r²SCAN+rVV10", "program": "The DFT code for the forces and phonopy 4.13 for the interpolation, with our own scripts for the force constants and sums", "known_error": "In our tests of r²SCAN on insulators without moments, the highest optical frequency at Γ, without any longitudinal shift, was typically 1.3% from the measured one (91 crystals) and the entropy at 298 K 1.2% (62), with nine in ten within about 6 and 4%, but one soft polar mode was 30% too low."}, "notes": ["The force constants are from frozen waves at 4 distinct wavevectors, on a superlattice that is at least 14 Å across.", "The LO–TO splitting is from Born charges and ε∞ found by perturbation theory with r²SCAN.", "The sums over the modes are given whether or not the crystal survives to each temperature, and leave out anharmonicity and thermal expansion.", "An instability between the calculated wavevectors could be missed, as could a weak one to a uniform strain.", "The Debye temperature is that of a Debye spectrum with the same mean frequency, and can lie far from the usual one, which rests on the sound waves.", "The dispersion's lines are in the reciprocal axes of the conventional cell, and run from Γ up to the wave that doubles the primitive cell. A point with * is interpolated, which is least sure for the lowest branches, and can make a real mode imaginary. At ζ = 0 the longitudinal modes have their shift for that direction.", "Wavevectors q are in the reciprocal axes of the conventional cell.", "The vibrations are calculated without spin–orbit coupling, which can shift them with such heavy atoms.", "The remaining notes are on the crystal's structure and ground state.", "r²SCAN+rVV10 puts Cu's and Ag's filled d levels too high, so such a compound's gap is typically 1 to 2 eV too narrow, and can close.", "With spin–orbit coupling a gap in r²SCAN+rVV10 is usually too narrow, so it needn't be nearer the real one than the gap without."], "structure": {"cell": {"a": 8.285, "c": 7.673}, "sites": [["Tl", "4a", 0, 0, 0.25], ["Ag", "4b", 0, 0.5, 0.25], ["I", "8h", 0.1821, 0.6821, 0]], "relaxed_in": "r²SCAN+rVV10", "starting_structure": "a measured one from the Crystallography Open Database"}, "values": {"has_imaginary_modes": false, "highest_frequency_cm-1": 133, "optical_frequencies_at_gamma_cm-1": [23, 23, 33, 33, 34, 35, 37, 37, 49, 60, 60, 60, 68, 84, 96, 96, 96, 96, 98, 103, 133], "frequencies_at_zone_boundary_cm-1": {"q = (1/2, 1/2, 0)": [21, 21, 26, 28, 30, 34, 36, 37, 39, 42, 44, 54, 62, 66, 68, 74, 85, 89, 93, 100, 100, 102, 107, 130], "q = (1/2, 0, 1/2)": [24, 24, 26, 26, 34, 34, 38, 38, 43, 43, 48, 48, 61, 61, 68, 68, 89, 89, 94, 94, 100, 100, 122, 122], "q = (0, 0, 1)": [27, 27, 28, 29, 29, 30, 30, 34, 48, 51, 51, 54, 61, 69, 69, 82, 86, 86, 96, 96, 101, 105, 110, 126]}, "dispersion_cm-1": {"(ζ, 0, 0)": {"ζ = 0": [0, 0, 0, 23, 23, 33, 34, 35, 36, 37, 37, 49, 60, 60, 68, 84, 87, 96, 96, 96, 98, 101, 103, 133], "ζ = 1/4*": [10, 12, 22, 24, 25, 33, 34, 35, 37, 38, 38, 46, 61, 62, 69, 84, 85, 95, 95, 97, 98, 102, 105, 132], "ζ = 1/2*": [18, 21, 27, 27, 31, 34, 35, 36, 40, 42, 44, 48, 61, 64, 70, 81, 84, 91, 95, 97, 99, 103, 107, 130], "ζ = 3/4*": [25, 25, 28, 29, 29, 32, 32, 35, 46, 48, 49, 56, 57, 67, 70, 81, 85, 88, 95, 96, 101, 105, 109, 128], "ζ = 1": [27, 27, 28, 29, 29, 30, 30, 34, 48, 51, 51, 54, 61, 69, 69, 82, 86, 86, 96, 96, 101, 105, 110, 126]}, "(ζ, ζ, 0)": {"ζ = 0": [0, 0, 0, 23, 23, 33, 34, 35, 36, 37, 37, 49, 60, 60, 68, 84, 87, 96, 96, 96, 98, 101, 103, 133], "ζ = 1/8*": [7, 7, 16, 24, 24, 32, 35, 36, 37, 37, 38, 48, 59, 61, 68, 84, 85, 95, 95, 97, 98, 102, 104, 133], "ζ = 1/4*": [14, 14, 25, 27, 29, 31, 34, 37, 39, 39, 40, 48, 60, 63, 69, 82, 84, 93, 94, 98, 99, 102, 105, 132], "ζ = 3/8*": [19, 19, 26, 29, 29, 34, 35, 37, 39, 41, 45, 50, 61, 65, 68, 77, 84, 91, 93, 99, 99, 102, 107, 130], "ζ = 1/2": [21, 21, 26, 28, 30, 34, 36, 37, 39, 42, 44, 54, 62, 66, 68, 74, 85, 89, 93, 100, 100, 102, 107, 130]}, "(0, 0, ζ)": {"ζ = 0": [0, 0, 0, 23, 23, 33, 33, 34, 37, 37, 48, 49, 60, 60, 60, 68, 84, 96, 96, 96, 96, 98, 122, 133], "ζ = 1/4*": [11, 11, 23, 23, 25, 35, 35, 37, 38, 38, 45, 47, 59, 61, 61, 68, 89, 92, 92, 96, 98, 98, 123, 130], "ζ = 1/2*": [19, 19, 28, 28, 34, 34, 38, 41, 43, 43, 43, 46, 57, 64, 64, 72, 89, 89, 94, 97, 98, 98, 123, 126], "ζ = 3/4*": [24, 24, 31, 31, 31, 31, 33, 38, 45, 48, 48, 55, 57, 67, 67, 78, 87, 87, 96, 96, 98, 103, 114, 127], "ζ = 1": [27, 27, 28, 29, 29, 30, 30, 34, 48, 51, 51, 54, 61, 69, 69, 82, 86, 86, 96, 96, 101, 105, 110, 126]}}, "density_of_states": {"bin_width_cm-1": 10, "percent_of_modes": [0, 2, 15, 18, 13, 4, 12, 3, 7, 14, 5, 2, 4, 1]}, "mean_frequency_cm-1": 62, "mean_frequency_by_element_cm-1": {"Tl": 37, "Ag": 64, "I": 74}, "debye_temperature_of_the_mean_frequency_K": 119, "widest_gap_cm-1": 0, "zero_point_energy_meV_per_atom": 11.5, "vibrational_free_energy_meV_per_atom": {"50 K": 8, "100 K": -6, "200 K": -49, "298 K": -104, "600 K": -318, "1000 K": -662}, "vibrational_entropy_J_per_K_mol_atoms": {"50 K": 17.7, "100 K": 32.4, "200 K": 49.0, "298 K": 58.8, "600 K": 76.1, "1000 K": 88.9}, "isochoric_heat_capacity_J_per_K_mol_atoms": {"50 K": 18.9, "100 K": 23.0, "200 K": 24.4, "298 K": 24.7, "600 K": 24.9, "1000 K": 24.9}, "isochoric_specific_heat_at_298_K_J_per_g_K": 0.175, "mean_on_site_force_constant_N_per_m": {"Tl": 19, "Ag": 34, "I": 47}, "rms_displacement_along_one_axis_at_298_K_Å": {"Tl": 0.197, "Ag": 0.211, "I": 0.155}, "rms_displacement_along_one_axis_at_0_K_Å": {"Tl": 0.051, "Ag": 0.059, "I": 0.048}, "rms_displacement_by_axis_at_298_K_Å": {"Tl": {"c": 0.177, "perpendicular to c": 0.206}, "Ag": {"c": 0.163, "perpendicular to c": 0.232}, "I": {"c": 0.158, "perpendicular to c": 0.153}}}, "ground_state": {"method": "r²SCAN+rVV10", "program": "dft", "energy_above_hull_meV_per_atom": 0, "magnetic_order": "none"}, "notes_on_the_results": {"notes": ["The optical frequencies at Γ are without the shift of the longitudinal modes, which takes none above the highest.", "The zone's boundary is listed only where a wave doubles the cell. The softest mode there has 54% of its kinetic energy on Tl, 26% on Ag and 20% on I.", "The spectrum has no gap wider than 6 cm⁻¹.", "The remaining notes are on the crystal's structure and ground state.", "An estimate puts this formula's other structure higher. It rests on a stored DFT result in the DFT code's r²SCAN, shifted by a fit to the scale of the DFT code's r²SCAN+rVV10. Only the shift depends on a structure that a learned potential relaxed."]}, "run_times": {"this_property": ["r²SCAN+rVV10 single point, 18 runs: from 16 s (8 atoms, 128 k-points) to 2.0 min (16 atoms, 64 k-points) on 4 vCPUs, summing to 17 min.", "r²SCAN+rVV10 single point, 2 runs: 8 s (8 atoms, 128 k-points) and 17 s (16 atoms, 64 k-points) on 16 vCPUs (AMD EPYC 9R45).", "r²SCAN DFPT permittivity and Born charges with their ground state (8 atoms, 4×4×4 k-mesh, further k-points of its own for the field's response): 70 s on 4 vCPUs (Intel Xeon Platinum 8259CL).", "phonopy, phonon spectrum and thermal properties from given force constants (8 atoms): 2 s on 4 vCPUs (AMD EPYC).", "phonopy, phonon density of states from given force constants (8 atoms): 1 s on 4 vCPUs (AMD EPYC).", "phonopy, phonon dispersion from given force constants (8 atoms): 2 s on 4 vCPUs (AMD EPYC).", "Together these used 78 vCPU-minutes."]}}